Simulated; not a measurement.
{"formula": "La3Rh3Zn", "space_group": "Cmcm", "property": "orbital make-up of the electronic states", "method": {"name": "r²SCAN, with Löwdin's projections of the states", "program": "our DFT code", "known_error": "In our tests on 61 crystals, our DFT code and VASP agreed within 0.05 eV on a centre and 1 point on a share nine times in ten, but another choice of orbitals often changes a share by 10 to 60% of itself, and typically moves a centre by 0.1 eV, or by 0.3 for an early metal's d and 0.7 for a metal's p."}, "notes": ["Our DFT code projects the states on free atoms' orbitals, made orthogonal by Löwdin's method, and our own script averages over energy, so counts and shares are approximate.", "A shell's centre is the mean energy of the middle 80% of its filled states, over all its element's atoms, and its marks are the means around their 10% and 90% points. Its count includes its share of the bonds, so a formally empty shell has one too.", "In our tests against measurement (in arXiv:1505.05245 and arXiv:2007.11150), r²SCAN put the d states of Zn and Cd 1.6 to 3.2 eV too high.", "Energies are from the Fermi level, and states are counted down to −12 eV, or −17 for La 5d and Zn 3d. A shell may have gaps between its marks, so its centre is a mean and needn't be a level. Weight in a distant band can pull a mark far out, and the centre too.", "Densities of states are of both spins, and are converged to about 5%, except beside narrow peaks and in dips. Those at the Fermi level are averaged over about 0.1 eV, so beside a steep edge they take in its tail.", "The rest of the states lies in shells that aren't named, such as most elements' outer s, or in no orbital, as between the atoms. Most metals' empty p shells aren't projected on, so their neighbours' counts and shares take in part of that weight.", "The d shell of La is wide enough to take in part of the neighbours' states, so its weight in the filled states and at the Fermi level can be too high.", "The f shell of La is empty in the free atom, so its count is mixed in from other states, and its weight in the filled states and at the Fermi level depends much on the projection."], "structure": {"cell": {"a": 4.158, "b": 11.096, "c": 13.651}, "sites": [["La", "4c", 0, 0.0365, 0.25], ["La", "8f", 0, 0.3041, 0.1054], ["Rh", "4c", 0, 0.7605, 0.25], ["Rh", "8f", 0, 0.4144, 0.5857], ["Zn", "4a", 0, 0, 0]], "relaxed_in": "r²SCAN", "starting_structure": "a calculated one from the Alexandria database"}, "values": {"filled_shells": {"La 5d": {"electrons_per_atom": 2.2, "centre_eV": -2.16, "lower_mark_eV": -4.1, "upper_mark_eV": -0.3}, "La 4f": {"electrons_per_atom": 0.2, "centre_eV": -1.92, "lower_mark_eV": -3.1, "upper_mark_eV": -0.4}, "Rh 4d": {"electrons_per_atom": 8.4, "centre_eV": -2.28, "lower_mark_eV": -3.3, "upper_mark_eV": -1.2}, "Zn 3d": {"electrons_per_atom": 9.9, "centre_eV": -7.25, "lower_mark_eV": -7.3, "upper_mark_eV": -7.2}}, "states_at_the_fermi_level_per_eV_per_atom": 0.64, "mean_states_per_eV_per_atom_in_ranges_from_the_fermi_level": {"−1.5 to 0 eV": 0.75, "−0.3 to 0 eV": 0.77, "0 to 0.3 eV": 0.47, "0 to 1.5 eV": 0.76}, "shares_at_the_fermi_level_percent": {"La 5d": 50, "Rh 4d": 23, "La 4f": 4, "the rest": 23}, "states_at_the_fermi_level_per_eV_per_atom_of_its_element": {"La 5d": 0.75, "La 4f": 0.057, "Rh 4d": 0.34, "Zn 3d": 0.013}}, "ground_state": {"method": "r²SCAN", "program": "our DFT code", "energy_above_hull_meV_per_atom": 37, "magnetic_order": "none"}, "notes_on_the_results": {"notes": ["Within 1.5 eV of the Fermi level the density of states, per eV and atom and averaged over about 0.1 eV, is highest (1.75) at −1.35 eV. Within 1.5 eV of the Fermi level it is lowest (0.28) at −1.00 eV."]}, "run_times": {"this_property": ["Our DFT code, r²SCAN single point with density of states (14 atoms, 243 k-points, 1,445-point k-mesh for the density of states): 73 s on 16 vCPUs (AMD EPYC)."]}}